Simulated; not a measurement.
{"formula": "HoCoSi", "space_group": "Pnma", "property": "altermagnetism and spin splitting", "method": {"name": "r²SCAN", "program": "Our DFT code and BoltzTraP2 26.3.1", "known_error": "Its classing of a given order agreed with a second analysis for all 137 antiferromagnets in our tests, and r²SCAN overstated the largest splitting by 40% in the one metal that we set against photoemission (Yang et al., arXiv:2405.12575)."}, "notes": ["A mean splitting is over a k-mesh with points where symmetry allows no splitting, which in our tests made it typically 5% too low, and can hide most of a small one.", "The class leaves out the moments of the 4f electrons that are held in the core, and so holds only while those have no order of their own.", "The remaining notes are on the crystal's structure and ground state.", "A real form can lie above another if it is made at high pressure or temperature. DFT can also misrank two forms, as r²SCAN puts rutile above anatase, and hcp Co above bcc.", "Ho is calculated as trivalent, with its 4f electrons held in the core, so their moment and levels are left out. Its PAW file is pslibrary's, regenerated with an added f projector that was set by agreement with VASP.", "r²SCAN puts the magnetic metals Cr, Fe and Co too low in energy beside many of their compounds, so one that has been made can seem unstable, most of all where that element is among its competing phases.", "r²SCAN can give a metal moments that are too large, or that the real one lacks, and can choose the wrong order."], "caution": "The crystal's structure or ground state is in some doubt; see the notes after the results.", "values": {"is_altermagnet_without_4f_moments": true, "largest_spin_moment_within_a_sphere_without_4f_moments_μB": 0.99, "wave_type": "d", "mean_splitting_in_the_top_1_eV_of_filled_states_eV": 0.046, "mean_splitting_in_the_bottom_1_eV_of_empty_states_eV": 0.068, "largest_splitting_in_those_filled_states_eV": 0.242, "largest_spin_polarisation_of_a_current_percent": 16, "is_clearly_below_other_sorts_of_order": null, "best_other_order_less_best_altermagnet_meV_per_magnetic_atom": 18}, "structure": {"cell": {"a": 6.864, "b": 4.19, "c": 6.825}, "sites": [["Ho", "4c", 0.021, 0.25, 0.1912], ["Co", "4c", 0.3491, 0.25, 0.9317], ["Si", "4c", 0.1943, 0.25, 0.6054]], "relaxed_in": "r²SCAN", "starting_structure": "a calculated one from the Materials Project"}, "ground_state": {"method": "r²SCAN", "program": "our DFT code", "energy_above_hull_meV_per_atom": 34, "magnetic_order_without_4f_moments": "antiferromagnetic"}, "notes_on_the_results": {"notes": ["In the calculated order, spins are parallel out to 4.19 Å, and opposed in all of the Co–Co pairs at 4.23 Å and in none at 5.31 Å. The real crystal's pattern can be another.", "It is an altermagnet, of d-wave type. No translation or inversion takes one spin's atoms to the other's, but a twofold screw rotation does. So the two spins' bands are split, with a sign that changes across two surfaces through Γ. Of the orders that were searched, the best that isn't an altermagnet lies 18 meV per Co higher. That compares the best order of each sort on the structure and k-points of the search's rougher runs, and so leaves out what each gains by relaxing. An order that alternates from cell to cell is no altermagnet. For each of the 7 distinct ways to double the cell, the one that is most like this order was also run, with no atom moved from this order's own relaxed structure. The lowest of those, which alternates across the (011) planes, lies 18 meV per Co higher. The energy that is given for the best other order counts the lowest of the doubled cells too.", "The splittings leave out spin–orbit coupling, and are between each band and the same band of the other spin at its k-point. The largest splitting found in the top 1 eV of the filled states is 0.24 eV, between −0.04 and +0.20 eV from the Fermi level, at a point near k = (0.25, 0.5, 0.25). Bands are paired in order of energy, which understates a splitting where they cross. By BoltzTraP2, at 300 K and with one relaxation time for both spins, a current is polarised by up to 16%, one way roughly along [1 0 1] and the other way roughly along [1 0 −1]. Here k is in the reciprocal axes of the conventional cell.", "The remaining notes are on the crystal's structure and ground state.", "The crystal lies 34 meV per atom above another structure of this formula, one built by analogy with a form of HoFeSi, in space group P4/nmm."]}, "run_times": {"this_property": ["BoltzTraP2, band interpolation and Boltzmann transport for one spin (12 atoms, 6 bands, 298 irreducible k-points): 2 s on 16 vCPUs (AMD EPYC).", "Our DFT code, r²SCAN single point, 8 runs (spin-polarised): from 17 s (12 atoms, 192 k-points) to 40 s (24 atoms, 96 k-points) on 16 vCPUs (AMD EPYC), summing to 3.6 min.", "Together these used 58 vCPU-minutes."]}}